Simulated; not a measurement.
{"formula": "Rb2ZrTe3O12", "space_group": "R-3m", "property": "relaxed structure and formation energy", "method": {"name": "r²SCAN", "program": "our DFT code", "known_error": "On oxides and halides in our tests, it missed measured formation enthalpies by 0.07 eV per atom and volumes by 1% on average. Its competing phases and elements may have used any of our builds. Put on one zero, their energies agreed within 0.13 meV per atom in nine of ten, but about one magnetic run in fifty ended in another state."}, "notes": ["A learned potential took the relaxation's first steps, and DFT finished it. No distortion of lower symmetry was looked for, except any that an order of spins or orbitals brings, so the crystal may be unstable against one.", "The values with spin–orbit coupling rest on a further run, with no atom moved. All the others leave it out. In our tests on six compounds, our DFT code and VASP differed by 0.01 eV per atom on average in the coupling's effect on the formation energy.", "The hull is built from a list of measured and predicted phases of these elements, in the same method. Most of those were relaxed by a learned potential and then loosely by DFT, which in a few left the potential's cell as it was.", "In our tests the cohesive energies of 22 transition metals missed by 0.4 eV per atom on average, and a compound carries its elements' errors in proportion.", "A label such as O1 counts that element's sites, in the structure's order.", "Our list of phases has no other structure of this formula, so none was compared.", "The gap in r²SCAN is typically 20 to 30% too narrow, by our tests."], "values": {"formation_energy_eV_per_atom": -1.764, "energy_above_hull_meV_per_atom": 0, "cohesive_energy_eV_per_atom": 4.44, "band_gap_eV": 2.51, "gap_is_direct": false, "least_direct_gap_eV": 2.99, "density_g_per_cm3": 5.07, "volume_Å3_per_atom": 15.24, "magnetic_order": "none", "formation_energy_with_spin_orbit_eV_per_atom": -1.752, "band_gap_with_spin_orbit_eV": 2.52, "least_direct_gap_with_spin_orbit_eV": 3.0, "dimensions_of_bonding": 3, "is_polar": false, "nearest_neighbours_Å": {"Te–O": 1.87, "Zr–O": 2.07, "Rb–O": 3.16}, "neighbours": {"Rb": "15 O (6 at 3.16, 6 at 3.66 and 3 at 3.67 Å) [3 more O at 3.78 Å]", "Zr": "6 O at 2.07 Å [ZrO₆ octahedron]", "Te": "6 O (2 at 1.87 and 4 at 1.94 Å) [TeO₆ octahedron, angles 86 to 94°]", "O1": "2 Te at 1.94 Å (137° apart) and 1 Rb at 3.16 Å", "O2": "1 Te at 1.87 Å, 1 Zr at 2.07 Å (Te–O–Zr 138°) and 3 Rb (1 at 3.16 and 2 at 3.66 Å)"}, "lowest_mixture_of_other_formulas": [{"formula": "RbTe2O6", "space_group": "C2/m", "share_of_atoms": 0.5, "formation_energy_eV_per_atom": -1.272, "structure_is_by_analogy": true}, {"formula": "Rb2Te2O7", "space_group": "Pbam", "share_of_atoms": 0.306, "formation_energy_eV_per_atom": -1.35, "structure_is_by_analogy": true}, {"formula": "ZrO2", "space_group": "P2_1/c", "share_of_atoms": 0.167, "formation_energy_eV_per_atom": -3.742, "structure_is_from": "the Materials Project"}, {"formula": "O2", "space_group": "C2/m", "share_of_atoms": 0.028, "formation_energy_eV_per_atom": -0.028, "structure_is_from": "the Materials Project"}], "energy_above_that_mixture_meV_per_atom": -91}, "structure": {"cell": {"a": 7.23, "c": 18.184}, "sites": [["Rb", "6c", 0, 0, 0.3748], ["Zr", "3a", 0, 0, 0], ["Te", "9d", 0.5, 0, 0.5], ["O", "18h", 0.1315, 0.8685, 0.1877], ["O", "18h", 0.1347, 0.8653, 0.9339]], "relaxed_in": "r²SCAN", "before_relaxation": {"source": "a calculated one from the Alexandria database", "space_group": "R-3m", "cell": {"a": 7.329, "c": 18.401}, "sites": [["Rb", "6c", 0, 0, 0.3743], ["Zr", "3a", 0, 0, 0], ["Te", "9d", 0.5, 0, 0.5], ["O", "18h", 0.1324, 0.8676, 0.1886], ["O", "18h", 0.1349, 0.8651, 0.9342]]}}, "notes_on_the_results": {"notes": ["Through its 6 O, Zr shares corners with 6 Te. Through its 6 O, Te shares corners with 2 Zr and 4 Te (Te–O–Te 137°). That count leaves out Rb.", "The formation energy is relative to bcc Rb, ω-Zr (lower in r²SCAN than its usual form), trigonal Te and O₂ molecules.", "The relaxed crystal is itself among the listed phases, one from Alexandria.", "No moments survive from a start with parallel spins.", "The band gap is indirect, from a point near k = (0.2, 0, 1.4) to Γ. The least direct gap lies at Γ. Here k is in the reciprocal axes of the conventional cell."]}, "run_times": {"relaxation_and_ground_state": ["The learned potential PET-MAD, first guess at the structure, which DFT may not use (18 atoms): 12 s on 4 vCPUs (AMD EPYC).", "Our DFT code, r²SCAN single point, 3 runs (18 atoms): from 5 s (3×3×3 k-mesh) to 11 s (50 k-points, spin-polarised) on 4 vCPUs (AMD EPYC), summing to 26 s.", "Our DFT code, r²SCAN relaxation (18 atoms, 50 k-points, 6 steps): 12 s on 4 vCPUs (AMD EPYC).", "Our DFT code, r²SCAN single point with band energies, 3 runs (18 atoms, 50 k-points): from 13 s (bands at 8 k-points) to 19 s (bands at 33 k-points) on 4 vCPUs (Intel Xeon), summing to 46 s.", "Our DFT code, r²SCAN+SOC single point with band energies (18 atoms, 3×3×3 k-mesh, bands at 9 k-points): 8 s on 16 vCPUs (AMD EPYC).", "Together these used 8.5 vCPU-minutes."]}}